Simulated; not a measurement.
{"material": "amorphous SiO₂/largely crystalline HfO₂ with an oxide layer of 50% Ra and 50% Yb", "family": "dipole layers between amorphous silica and largely crystalline hafnia", "design": {"dopant": "Yb", "codopant": "Ra", "share": 50}, "added_cations_1e14_per_cm2": {"Ra": 3.63, "Yb": 3.63}, "method": "Learned potentials made this structure. NEP89 quenched the two films, and PET-MAD relaxed them, and then, with every mass set to 25 u, melted the middle of the stack at 5000 K, held it at 3200 K for 4.5 ps, cooled it to 1400 K in 9 ps and then to 100 K, and relaxed it. r²SCAN in VASP at 420 eV (PAW, Γ point, dipole correction) then relaxed it for up to 12 steps, towards 0.12 eV/Å. Atoms tagged 0 stayed where the potentials put them, and those tagged 2 moved as one body. A threshold shift is the vacuum step of a blank, which is the same stack with a layer of HfO₂, less this stack's. The learned potential is poor for open 4f shells, so it melted Lu in place of Yb, and only the DFT relaxation tells the two apart. There Yb is trivalent, with its 4f electrons held in the core, so their levels are left out of the gap. Our DFT code has no PAW file of Eu, Gd or Yb with 4f in the core, so VASP calculated these cells. The undoped ones are our DFT code's.", "check_against_measurements": "This method missed its check: for six elements, differences between mean shifts were 0.32 V off, where 0.25 was allowed and predicting no change gives 0.44. That supports a large change's direction, and not its size. The other quantities are unchecked. No measured shift was compared for Ra. No measured shift was compared for Yb.", "limits": "There is no silicon channel, gate metal or fixed charge, and the layer was put at the interface by hand. The potentials have no explicit long-range electrostatics. PET-MAD's energies favour large dipoles more than r²SCAN's do, so it probably exaggerates differences between layers. The slab's free faces can set its gap. The melt's height is fixed by an assumed volume for each oxide, which the added thickness mostly repeats.", "note": "This is one small glass. Its step scatters from glass to glass by 0.6 to 1.2 V, depending on the layer, so only the mean of many is a prediction. A state's shares are of its weight inside VASP's PAW spheres, and another division would give other shares.", "zero_of_the_shifts": "The blank only adds HfO₂ to HfO₂, which should shift nothing, yet its vacuum step lies 0.26 ± 0.05 V from that of the stack with no layer, for an unknown cause. So the zero of these shifts is unsure by about that much, and those from the blank were mostly more negative than the measured ones.", "threshold_shift_of_all_cells_V": {"mean": -0.791, "standard_error": 0.085, "cells": 128, "mean_from_the_stack_with_no_layer": -0.526}, "r2SCAN": {"vacuum_step_hafnia_less_silica_eV": -0.929, "slab_gap_eV": 4.24, "highest_filled_state_shares": {"Si": 0.0, "O": 0.94, "Hf": 0.05, "Yb": 0.0, "Ra": 0.0}, "lowest_empty_state_shares": {"Si": 0.0, "O": 0.16, "Hf": 0.78, "Yb": 0.0, "Ra": 0.06}, "threshold_shift_V": -1.213, "largest_force_left_eV_per_angstrom": 0.267, "dopants": {"Ra": {"effective_coordination_number": 7.03, "oxygen_bond_angstrom": 2.839, "share_of_its_oxygens_on_Si": 0.15, "share_of_its_oxygens_on_Hf": 0.89}, "Yb": {"effective_coordination_number": 4.53, "oxygen_bond_angstrom": 2.147, "share_of_its_oxygens_on_Si": 0.88, "share_of_its_oxygens_on_Hf": 0.12}}, "Si_O_Si_bridges": 39, "oxygens_on_one_Si": 18, "O_O_bonds": 0}, "structure_from_the_learned_potentials": {"cell_angstrom": [10.5, 10.5, 30.0], "elements": "Si Si O O O Si O Si Si O O Si O O Si O O O O O O Si O O Si Si Si Si O O O Si O O O O Si O Si O O O O O Si O O O Si O O Si O Si O O Si O O O Si O Si O O O O O Si O Si O Hf O Hf O O O O O O O O O Hf Hf Hf Hf O O O O O O O Hf Hf Hf O O O O O Hf Hf O O O O Hf O Hf O O O Hf O Hf Hf O Hf O O Hf O O O O Hf Hf Hf O Hf O O O O O Hf O Hf O O O Yb O O Ra O O Ra O Ra Yb O O O Yb Yb O O Ra", "tags": "110100111011100001001011010000100110001000000011011111000101111100111011111111111121212121222112112221222221222212122122121212212121112121111222111111111111111111", "positions_angstrom": [[0.6, 7.194, 14.078], [5.655, 7.541, 9.669], [6.332, 1.3, 5.384], [9.751, 4.92, 11.66], [5.314, 8.679, 8.592], [4.929, 1.329, 6.238], [3.63, 8.465, 11.896], [0.747, 2.23, 10.58], [3.872, 2.117, 15.013], [9.841, 3.925, 7.111], [10.004, 2.381, 11.631], [5.895, 10.286, 14.301], [5.22, 1.155, 14.948], [1.359, 10.039, 5.631], [8.41, 9.022, 7.578], [3.289, 8.158, 5.811], [5.456, 6.79, 6.607], [9.763, 7.825, 13.477], [3.045, 9.826, 7.824], [9.927, 9.384, 7.149], [4.549, 6.439, 10.184], [8.284, 3.799, 7.573], [0.168, 8.673, 10.604], [1.702, 4.102, 13.428], [10.483, 0.13, 6.276], [0.152, 10.126, 11.503], [7.74, 1.018, 6.158], [6.879, 6.454, 7.302], [4.402, 2.863, 6.318], [0.426, 1.409, 7.146], [3.392, 2.18, 13.48], [3.821, 6.833, 6.59], [3.861, 0.31, 5.548], [9.692, 3.529, 14.011], [0.901, 3.62, 15.989], [8.003, 7.577, 6.973], [0.567, 2.962, 7.537], [3.082, 6.84, 8.068], [2.867, 3.373, 12.513], [7.867, 2.301, 7.145], [8.279, 9.181, 9.17], [9.19, 0.723, 5.405], [6.716, 6.516, 8.921], [3.444, 5.372, 5.964], [4.472, 10.071, 8.597], [1.948, 3.514, 6.963], [7.654, 3.704, 12.272], [4.44, 10.377, 10.208], [2.856, 9.693, 6.193], [8.694, 7.111, 10.764], [2.129, 2.724, 11.232], [3.335, 5.761, 9.254], [6.075, 8.358, 11.0], [0.586, 4.225, 14.552], [8.104, 3.951, 9.165], [0.556, 2.949, 9.155], [3.469, 4.04, 6.913], [0.252, 5.78, 14.835], [7.447, 10.14, 6.94], [0.598, 10.329, 12.995], [9.232, 3.565, 12.421], [5.437, 10.211, 12.756], [5.321, 7.419, 15.699], [4.624, 6.602, 14.524], [3.98, 4.497, 8.418], [5.157, 0.792, 7.771], [2.044, 5.671, 10.16], [8.942, 9.914, 11.617], [4.818, 9.416, 11.5], [7.414, 4.981, 6.877], [8.946, 8.669, 10.542], [0.756, 0.619, 10.385], [7.75, 8.892, 20.288], [4.571, 6.98, 17.143], [7.677, 1.696, 20.401], [3.795, 5.467, 19.613], [9.286, 0.19, 20.174], [9.425, 2.765, 20.978], [6.881, 7.046, 16.023], [5.293, 9.053, 15.288], [7.778, 7.117, 19.204], [2.203, 7.778, 20.711], [2.452, 9.528, 24.607], [6.07, 8.123, 21.056], [2.45, 2.844, 23.082], [4.049, 3.303, 19.804], [5.949, 8.093, 23.087], [1.289, 2.086, 17.208], [4.2, 6.689, 22.601], [2.292, 2.959, 20.897], [9.451, 9.524, 24.612], [7.699, 9.211, 22.795], [2.449, 1.468, 24.554], [9.652, 6.258, 17.293], [1.94, 8.615, 18.287], [4.202, 0.178, 24.179], [0.769, 7.503, 17.066], [0.682, 1.718, 20.376], [2.45, 6.718, 24.557], [0.7, 9.211, 22.792], [0.703, 6.69, 22.6], [4.142, 1.351, 19.54], [0.7, 3.961, 22.789], [5.95, 2.844, 23.082], [7.701, 0.177, 24.18], [2.448, 4.276, 24.608], [7.698, 6.691, 22.601], [2.138, 6.112, 17.636], [4.199, 1.44, 22.598], [7.7, 5.428, 24.181], [0.702, 1.439, 22.596], [9.45, 2.844, 23.081], [9.587, 8.191, 21.008], [5.951, 4.272, 24.611], [4.378, 9.082, 19.281], [4.2, 5.428, 24.183], [7.701, 1.44, 22.597], [4.24, 10.341, 20.772], [0.701, 5.427, 24.18], [9.45, 6.714, 24.555], [8.231, 7.681, 17.343], [4.2, 3.962, 22.794], [0.792, 0.489, 18.665], [9.45, 8.094, 23.086], [10.039, 8.576, 18.527], [4.203, 9.214, 22.79], [9.45, 1.464, 24.55], [2.885, 3.313, 18.105], [2.451, 8.094, 23.085], [9.348, 0.076, 17.892], [0.701, 0.178, 24.178], [6.42, 0.126, 20.514], [3.894, 4.784, 17.19], [9.371, 9.082, 16.294], [5.95, 9.522, 24.616], [7.915, 1.68, 18.39], [9.451, 4.274, 24.609], [2.134, 0.037, 20.803], [3.362, 7.382, 18.979], [0.379, 2.986, 18.826], [0.805, 9.12, 20.072], [5.951, 1.462, 24.549], [7.701, 3.962, 22.792], [5.947, 6.713, 24.557], [0.439, 6.544, 11.134], [7.457, 10.4, 14.509], [1.276, 8.089, 15.242], [6.379, 5.594, 20.506], [7.566, 9.473, 18.261], [6.003, 2.903, 20.854], [5.384, 0.365, 17.529], [1.608, 6.816, 12.867], [8.335, 3.686, 16.601], [9.443, 9.776, 14.244], [2.85, 1.399, 16.055], [4.257, 3.585, 15.623], [3.935, 4.475, 12.133], [3.707, 6.503, 12.649], [7.734, 5.141, 10.723], [5.397, 4.009, 18.228], [10.029, 1.304, 16.461], [0.332, 5.326, 20.186]]}, "structure_after_r2SCAN": {"cell_angstrom": [10.5, 10.5, 30.0], "elements": "Si Si O O O Si O Si Si O O Si O O Si O O O O O O Si O O Si Si Si Si O O O Si O O O O Si O Si O O O O O Si O O O Si O O Si O Si O O Si O O O Si O Si O O O O O Si O Si O Hf O Hf O O O O O O O O O Hf Hf Hf Hf O O O O O O O Hf Hf Hf O O O O O Hf Hf O O O O Hf O Hf O O O Hf O Hf Hf O Hf O O Hf O O O O Hf Hf Hf O Hf O O O O O Hf O Hf O O O Yb O O Ra O O Ra O Ra Yb O O O Yb Yb O O Ra", "tags": "110100111011100001001011010000100110001000000011011111000101111100111011111111111121212121222112112221222221222212122122121212212121112121111222111111111111111111", "positions_angstrom": [[0.884, 7.092, 14.104], [5.657, 7.534, 9.658], [6.332, 1.3, 5.384], [9.791, 4.917, 11.609], [5.314, 8.679, 8.592], [4.929, 1.329, 6.238], [3.617, 8.447, 11.844], [0.783, 2.208, 10.568], [3.985, 1.886, 14.905], [9.841, 3.925, 7.111], [10.081, 2.383, 11.66], [6.032, 10.091, 14.287], [5.36, 0.959, 14.949], [1.359, 10.039, 5.631], [8.41, 9.022, 7.578], [3.289, 8.158, 5.811], [5.456, 6.79, 6.607], [10.072, 7.692, 13.411], [3.045, 9.826, 7.824], [9.927, 9.384, 7.149], [4.564, 6.413, 10.164], [8.284, 3.799, 7.573], [0.171, 8.659, 10.568], [1.82, 3.876, 13.469], [10.483, 0.13, 6.276], [0.169, 10.107, 11.484], [7.74, 1.018, 6.158], [6.879, 6.454, 7.302], [4.402, 2.863, 6.318], [0.426, 1.409, 7.146], [3.581, 1.996, 13.346], [3.821, 6.833, 6.59], [3.861, 0.31, 5.548], [9.739, 3.635, 13.995], [0.874, 3.3, 15.96], [8.003, 7.577, 6.973], [0.567, 2.962, 7.537], [3.082, 6.84, 8.068], [2.976, 3.233, 12.479], [7.867, 2.301, 7.145], [8.279, 9.181, 9.17], [9.19, 0.723, 5.405], [6.716, 6.516, 8.921], [3.444, 5.372, 5.964], [4.472, 10.071, 8.597], [1.948, 3.514, 6.963], [7.712, 3.667, 12.234], [4.478, 10.378, 10.208], [2.856, 9.693, 6.193], [8.687, 7.114, 10.801], [2.196, 2.647, 11.186], [3.317, 5.756, 9.256], [6.078, 8.316, 11.0], [0.713, 4.092, 14.585], [8.104, 3.951, 9.165], [0.556, 2.949, 9.155], [3.469, 4.04, 6.913], [0.627, 5.688, 14.964], [7.447, 10.14, 6.94], [0.681, 10.269, 12.959], [9.291, 3.581, 12.407], [5.514, 10.099, 12.762], [5.455, 7.165, 15.599], [4.863, 6.465, 14.298], [3.98, 4.497, 8.418], [5.157, 0.792, 7.771], [2.048, 5.698, 10.19], [8.97, 9.906, 11.611], [4.823, 9.394, 11.497], [7.414, 4.981, 6.877], [8.948, 8.664, 10.542], [0.745, 0.601, 10.352], [7.848, 8.435, 20.218], [4.616, 6.647, 16.969], [7.831, 1.25, 20.329], [3.875, 5.077, 19.46], [9.548, -0.213, 20.089], [9.568, 2.335, 20.891], [6.98, 6.739, 15.994], [5.469, 8.828, 15.262], [7.831, 6.711, 19.141], [2.416, 7.429, 20.673], [2.602, 9.078, 24.498], [6.159, 7.712, 20.971], [2.6, 2.393, 22.972], [4.165, 2.851, 19.683], [6.1, 7.642, 22.978], [1.385, 1.698, 17.067], [4.35, 6.239, 22.492], [2.415, 2.54, 20.789], [9.602, 9.074, 24.503], [7.85, 8.761, 22.685], [2.6, 1.017, 24.445], [9.744, 5.858, 17.246], [2.026, 8.163, 18.272], [4.352, -0.272, 24.07], [0.861, 7.097, 16.986], [0.79, 1.296, 20.234], [2.601, 6.268, 24.448], [0.851, 8.761, 22.682], [0.853, 6.24, 22.491], [4.292, 0.933, 19.481], [0.85, 3.511, 22.68], [6.1, 2.394, 22.972], [7.852, -0.273, 24.071], [2.598, 3.826, 24.499], [7.849, 6.241, 22.492], [2.244, 5.728, 17.557], [4.349, 0.99, 22.488], [7.851, 4.977, 24.071], [0.853, 0.989, 22.487], [9.601, 2.393, 22.972], [9.716, 7.776, 20.918], [6.102, 3.822, 24.502], [4.53, 8.7, 19.134], [4.35, 4.977, 24.073], [7.852, 0.989, 22.488], [4.354, 9.888, 20.66], [0.851, 4.977, 24.07], [9.601, 6.264, 24.445], [8.342, 7.278, 17.317], [4.351, 3.512, 22.684], [0.964, 0.117, 18.482], [9.601, 7.643, 22.976], [10.172, 8.168, 18.454], [4.354, 8.764, 22.681], [9.601, 1.013, 24.441], [2.968, 2.901, 18.025], [2.602, 7.644, 22.975], [9.506, -0.35, 17.82], [0.852, -0.272, 24.068], [6.579, -0.306, 20.407], [3.972, 4.432, 17.176], [9.468, 8.642, 16.239], [6.1, 9.071, 24.506], [8.132, 1.246, 18.325], [9.601, 3.824, 24.5], [2.26, -0.364, 20.666], [3.508, 7.025, 18.871], [0.453, 2.561, 18.686], [0.928, 8.696, 20.016], [6.102, 1.012, 24.44], [7.851, 3.512, 22.682], [6.098, 6.263, 24.447], [0.464, 6.595, 11.256], [7.609, 10.197, 14.474], [1.471, 8.003, 15.294], [6.474, 5.124, 20.473], [7.748, 9.075, 18.223], [6.191, 2.443, 20.765], [5.648, 0.065, 17.492], [1.83, 6.624, 12.89], [8.54, 3.323, 16.613], [9.659, 9.692, 14.38], [2.911, 1.14, 15.869], [4.255, 3.377, 15.528], [4.012, 4.357, 12.069], [3.873, 6.42, 12.501], [7.763, 5.144, 10.732], [5.484, 3.563, 18.163], [10.171, 0.776, 16.245], [0.756, 4.888, 20.075]]}, "run_times": ["melt and quench of 2 cells with the learned potential PET-MAD, 64 runs (162 atoms): 2,057 to 6,083 s each on 4 vCPUs (AMD EPYC, Intel Xeon).", "r²SCAN relaxation in VASP, 128 runs (162 atoms): 1,213 to 7,098 s each on 16 vCPUs (AMD EPYC, Intel Xeon).", "HSE06 single point in VASP, 4 runs (162 atoms): 1,849 to 2,240 s each on 16 vCPUs (AMD EPYC, Intel Xeon)."]}